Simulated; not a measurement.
{"formula": "InP", "space_group": "F-43m", "property": "a dopant's or impurity's charge states, levels and formation energy", "of": {"defect": "interstitial Mo"}, "series": ["Guests between the atoms in InP (F-43m)", "Mo between the atoms in different crystals"], "results": {"r²SCAN+rVV10": {"method": {"name": "r²SCAN+rVV10 supercell at one k-point, searched from several starting structures in PBEsol, corrected for its size, and set against HSE06's band edges, with the energies of the states that are stable or nearly so from a larger supercell of 128 atoms at four k-points", "program": "VASP 6.6.1 for the supercells and the alignment of the band edges, and our DFT code for the host's permittivities, gap in HSE06 and competing phases, with our own scripts for the search, the relaxations and the size correction", "known_error": "As it's run here, against 10 measured levels of interstitials (all in Si or Ge), this method was 0.08 eV off on average, or 7% of the gap (18% at worst), where guessing mid-gap is 27% off. Any that it didn't find in the gap (2) count as at its edge. That passed our mark. As it's run here, against 33 measured levels of 4d and 5d metals on a site (21 in Si or Ge), this method was 0.18 eV off on average, or 14% of the gap (35% at worst), and mostly too high, where guessing mid-gap is 26% off. Any that it didn't find in the gap (5) count as at its edge. That passed our mark. The tests of the method as it's run here weren't blind: the calculation, and our rules for which values count, were refined after results on those cases had been seen, though nothing was fitted to them. Formation energies were checked only for 8 interstitial 3d metals in Si, and were 0.43 eV (16%) from measured ones on average, and mostly too low.", "formation_energies": "They are VASP's, all lowered by 0.04 eV, which is our DFT code's difference from it on single points at a charge of +1, each with its own elements. That is because VASP's PAW files here are lighter."}, "values": {"host_band_gap_in_HSE06_eV": 1.42, "stable_charges": [3, 2, 1, 0], "further_charges_may_be_stable": true, "transition_levels": [{"charges": "+3/+2", "above_valence_band_eV": 0.25, "below_conduction_band_eV": 1.17}, {"charges": "+2/+1", "above_valence_band_eV": 0.48, "below_conduction_band_eV": 0.93}, {"charges": "+1/0", "above_valence_band_eV": null, "below_conduction_band_eV": null}], "formation_energy_with_fermi_level_at_valence_band_top_eV": {"+4": 2.98, "+3": 2.6, "+2": 2.85, "+1": 3.33, "0": null}, "formation_energy_with_fermi_level_in_mid_gap_eV": 4.04, "growth_for_these_energies": {"favours_the_defect": "most", "chemical_potentials_from_elements_at_0_K_eV": {"Mo": -0.74}, "in_equilibrium_with": ["elemental In", "solid MoP from the Materials Project"]}, "unpaired_electrons": {"+3": 3, "+2": 4, "+1": 5}}, "bader_charges": {"method": "Bader's partition of r²SCAN+rVV10's density in our DFT code, on VASP's structures and spins, in units of e. They are usually much smaller than formal charges.", "by_the_cell's_charge": {"+3": {"guest": 0.85, "nearest_neighbours": [{"element": "P", "count": 4, "mean_charge": -0.97, "in_the_perfect_crystal": -0.97}]}, "+2": {"guest": 0.73, "nearest_neighbours": [{"element": "In", "count": 1, "mean_charge": 0.95, "in_the_perfect_crystal": 0.97}, {"element": "P", "count": 4, "mean_charge": -1.0, "in_the_perfect_crystal": -0.97}]}, "+1": {"guest": 0.58, "nearest_neighbours": [{"element": "In", "count": 6, "mean_charge": 0.94, "in_the_perfect_crystal": 0.97}, {"element": "P", "count": 4, "mean_charge": -1.03, "in_the_perfect_crystal": -0.97}]}}}, "second_code": {"method": "Our DFT code repeated the stable states in r²SCAN+rVV10 as single points on VASP's structures and spins, with its own PAW files and its own energies of the elements. It then searched each for a lower electronic state, with the spin free and the atoms held. The structures, the band edges, any change in a larger supercell and any hydrogen-like estimate are taken from the first calculation, so those aren't checked.", "levels_above_valence_band": {"(+3/+2)": {"VASP_eV": 0.25, "dft_eV": 0.25, "difference_as_percent_of_the_gap": 0.3}, "(+2/+1)": {"VASP_eV": 0.48, "dft_eV": 0.49, "difference_as_percent_of_the_gap": 0.5}}, "formation_energy_from_the_elements_in_mid_gap": {"VASP_eV": 3.34, "dft_eV": 3.3, "difference_as_percent": -1.2}, "search_by_charge": {"+3": "It found no state more than 0.05 eV lower.", "+2": "It found no state more than 0.05 eV lower.", "+1": "It found no state more than 0.05 eV lower."}}}, "HSE06": {"method": {"name": "HSE06 supercell at one k-point, with the atoms relaxed from where r²SCAN+rVV10 left them after a search in PBEsol, and corrected for its size, with r²SCAN+rVV10's changes of energy in a larger supercell of 128 atoms at four k-points", "program": "Our DFT code, after the semilocal runs in VASP 6.6.1, with our own scripts for the search, the relaxations and the size correction", "known_error": "As it's run here, against 9 measured levels of interstitials (all in Si or Ge), this method was 0.13 eV off on average, or 12% of the gap (28% at worst), where guessing mid-gap is 26% off. Any that it didn't find in the gap (2) count as at its edge. That missed our pass mark, since it lacked over a fifth of the levels. It gave no value for 1 more. As it's run here, against 33 measured levels of 4d and 5d metals on a site (21 in Si or Ge), this method was 0.12 eV off on average, or 10% of the gap (32% at worst), and mostly too high, where guessing mid-gap is 26% off. Any that it didn't find in the gap (6) count as at its edge. That passed our mark. The tests of the method as it's run here weren't blind: the calculation, and our rules for which values count, were refined after results on those cases had been seen, though nothing was fitted to them."}, "values": {"host_band_gap_eV": 1.42, "stable_charges": [3, 2, 1, 0], "further_charges_may_be_stable": true, "transition_levels": [{"charges": "+3/+2", "above_valence_band_eV": 0.17, "below_conduction_band_eV": 1.24}, {"charges": "+2/+1", "above_valence_band_eV": 0.42, "below_conduction_band_eV": 0.99}, {"charges": "+1/0", "above_valence_band_eV": null, "below_conduction_band_eV": null}]}}, "DD-RSH-CAM": {"method": {"name": "DD-RSH-CAM supercell at one k-point, with the atoms relaxed from where r²SCAN+rVV10 left them after a search in PBEsol, and corrected for its size, with r²SCAN+rVV10's changes of energy in a larger supercell of 128 atoms at four k-points", "program": "Our DFT code, after the semilocal runs in VASP 6.6.1, with our own scripts for the search, the relaxations and the size correction", "known_error": "As it's run here, against 9 measured levels of interstitials (all in Si or Ge), this method was 0.23 eV off on average, or 20% of the gap (54% at worst), and mostly too high, where guessing mid-gap is 26% off. Any that it didn't find in the gap (2) count as at its edge. That missed our pass mark, since it lacked over a fifth of the levels. It gave no value for 1 more. As it's run here, against 31 measured levels of 4d and 5d metals on a site (21 in Si or Ge), this method was 0.17 eV off on average, or 13% of the gap (32% at worst), and mostly too high, where guessing mid-gap is 25% off. Any that it didn't find in the gap (6) count as at its edge. That passed our mark. It gave no value for 2 more. The tests of the method as it's run here weren't blind: the calculation, and our rules for which values count, were refined after results on those cases had been seen, though nothing was fitted to them."}, "values": {"host_band_gap_eV": 1.45, "stable_charges": [3, 2, 1, 0], "further_charges_may_be_stable": true, "transition_levels": [{"charges": "+3/+2", "above_valence_band_eV": 0.17, "below_conduction_band_eV": 1.28}, {"charges": "+2/+1", "above_valence_band_eV": 0.43, "below_conduction_band_eV": 1.02}, {"charges": "+1/0", "above_valence_band_eV": null, "below_conduction_band_eV": null}], "capture_of_a_carrier": {"check_of_the_relaxation_energy": {"method": "r²SCAN+rVV10 in VASP, on its own structures, corrected for each cell's size", "in_the_first_supercell_at_one_k_point_eV": 0.22, "in_128_atoms_with_four_k_points_eV": 0.19}, "charge_before": 2, "captures": "electron", "zero_phonon_line_eV": 1.02, "relaxation_energy_eV": 0.22, "mean_phonon_energy_meV": 32, "huang_rhys_factor": 7.0, "classical_barrier_to_nonradiative_capture_eV": 0.71, "emission_peak_if_radiative_eV": 0.8, "emission_width_at_300_K_eV": 0.27}}}}, "formation_energy_from_the_elements_in_mid_gap": {"about": "The guest comes from its element at 0 K, and any atom that it replaces returns to its own, so no compound limits their chemical potentials. The Fermi level is in the middle of HSE06's gap, and each method has its own lowest charge there. The elements have r²SCAN's structures and magnetic orders in each method, but for weak moments and moves worth under 0.05 eV, and any change that r²SCAN found in a larger supercell is added in each. Unless it's noted otherwise, the r²SCAN and rev-vdW-DF2 values are VASP's, shifted by our DFT code's difference from it on single points in r²SCAN. The HSE06 value comes from the same code and supercells as its levels, with no dispersion forces. The rev-vdW-DF2 value comes from single points in VASP on r²SCAN's structures and spins, at each charge within 0.5 eV of the lowest in r²SCAN. HSE06's and rev-vdW-DF2's formation energies haven't been checked against measurements.", "r²SCAN+rVV10": {"program": "VASP, shifted towards our DFT code", "charge": 1, "energy_eV": 3.3}, "HSE06": {"no_value": "It isn't settled in this method."}, "rev-vdW-DF2": {"program": "VASP, shifted towards our DFT code", "charge": 1, "energy_eV": 3.76}, "agreement": {"on_the_sign": "they agree", "spread_eV": 0.46, "spread_as_percent_of_the_mean_size": 13}}, "explaining_quantities": {"about": "These are for the first supercell, and the charges that came out stable, except those whose energy is only an estimate. Each functional relaxes from the last one's structure, and stops once it's predicted to gain under 8 meV more (16 in r²SCAN, after its first step), so distances may be a few hundredths of an Å off its own minimum, or still the last one's. One k-point can split bonds that should be equal, by as much as 6% for a soft centre in a narrow gap, and so a splitting of that size doesn't show a real distortion. A guest's move off its site may be false too. Orbitals are Kohn–Sham ones at the supercell's one k-point, which misses the band edges, and count from that functional's own valence-band top with no correction for the cell's charge, so they aren't transition levels. The nearest atoms needn't all be bonded.", "host_band_edges_on_r²SCAN+rVV10's_structure_with_the_mean_potentials_aligned": {"r²SCAN+rVV10": {"valence_band_top_eV": 0.0, "conduction_band_bottom_eV": 1.06}, "HSE06": {"valence_band_top_eV": -0.24, "conduction_band_bottom_eV": 1.18}}, "host_static_permittivity_in_r²SCAN_principal_values": [12.5, 12.5, 12.5], "r²SCAN+rVV10": {"moments_and_shares": "within VASP's atomic spheres", "by_charge": {"+3": {"nearest_atoms_Å": {"P": [2.45, 2.45, 2.47, 2.48]}, "largest_move_of_a_host_atom_Å": 0.2, "the_cell's_moment_μB": 3, "moment_on_the_guest_μB": 2.07, "highest_filled_orbital": {"eV": 0.15, "percent_on_the_guest": 57}, "lowest_empty_orbital": {"eV": 0.66, "percent_on_the_guest": 52}}, "+2": {"nearest_atoms_Å": {"P": [2.49, 2.49, 2.54, 2.55], "In": [2.99, 3.08, 3.08, 3.08, 3.09]}, "largest_move_of_a_host_atom_Å": 0.19, "the_cell's_moment_μB": 4, "moment_on_the_guest_μB": 2.58, "highest_filled_orbital": {"eV": 0.46, "percent_on_the_guest": 52}, "lowest_empty_orbital": {"eV": 0.89, "percent_on_the_guest": 52}}, "+1": {"nearest_atoms_Å": {"P": [2.57, 2.57, 2.57, 2.58], "In": [3.04, 3.04, 3.04, 3.04, 3.04, 3.07]}, "largest_move_of_a_host_atom_Å": 0.12, "the_cell's_moment_μB": 5, "moment_on_the_guest_μB": 3.06, "highest_filled_orbital": {"eV": 0.67, "percent_on_the_guest": 52}, "lowest_empty_orbital": {"eV": 1.61, "percent_on_the_guest": 49}}}}, "HSE06": {"moments_and_shares": "Hirshfeld's and Voronoi's, in our DFT code", "by_charge": {"+3": {"no_atom_moved_in_this_functional": true, "nearest_atoms_Å": {"P": [2.45, 2.45, 2.47, 2.48]}, "largest_move_of_a_host_atom_Å": 0.2, "the_cell's_moment_μB": 3, "moment_on_the_guest_μB": 2.05, "highest_filled_orbital": {"eV": 0.0, "percent_on_the_guest": 34}, "lowest_empty_orbital": {"eV": 1.08, "percent_on_the_guest": 34}}, "+2": {"no_atom_moved_in_this_functional": true, "nearest_atoms_Å": {"P": [2.49, 2.49, 2.54, 2.55], "In": [2.99, 3.08, 3.08, 3.08, 3.09]}, "largest_move_of_a_host_atom_Å": 0.19, "the_cell's_moment_μB": 4, "moment_on_the_guest_μB": 2.59, "highest_filled_orbital": {"eV": 0.36, "percent_on_the_guest": 32}, "lowest_empty_orbital": {"eV": 1.33, "percent_on_the_guest": 36}}, "+1": {"no_atom_moved_in_this_functional": true, "nearest_atoms_Å": {"P": [2.57, 2.57, 2.57, 2.58], "In": [3.04, 3.04, 3.04, 3.04, 3.04, 3.07]}, "largest_move_of_a_host_atom_Å": 0.12, "the_cell's_moment_μB": 5, "moment_on_the_guest_μB": 3.09, "highest_filled_orbital": {"eV": 0.61, "percent_on_the_guest": 33}, "lowest_empty_orbital": {"eV": 2.17, "percent_on_the_guest": 26}}}}, "DD-RSH-CAM": {"moments_and_shares": "Hirshfeld's and Voronoi's, in our DFT code", "by_charge": {"+3": {"nearest_atoms_Å": {"P": [2.44, 2.44, 2.47, 2.49]}, "largest_move_of_a_host_atom_Å": 0.19, "the_cell's_moment_μB": 3, "moment_on_the_guest_μB": 2.14, "highest_filled_orbital": {"eV": -0.11, "percent_on_the_guest": 31}, "lowest_empty_orbital": {"eV": 1.17, "percent_on_the_guest": 33}}, "+2": {"nearest_atoms_Å": {"P": [2.49, 2.49, 2.55, 2.56], "In": [3.01, 3.08, 3.08, 3.08, 3.09]}, "largest_move_of_a_host_atom_Å": 0.18, "the_cell's_moment_μB": 4, "moment_on_the_guest_μB": 2.69, "highest_filled_orbital": {"eV": 0.26, "percent_on_the_guest": 30}, "lowest_empty_orbital": {"eV": 1.41, "percent_on_the_guest": 34}}, "+1": {"no_atom_moved_in_this_functional": true, "nearest_atoms_Å": {"P": [2.57, 2.57, 2.57, 2.58], "In": [3.04, 3.04, 3.04, 3.04, 3.04, 3.07]}, "largest_move_of_a_host_atom_Å": 0.12, "the_cell's_moment_μB": 5, "moment_on_the_guest_μB": 3.17, "highest_filled_orbital": {"eV": 0.54, "percent_on_the_guest": 31}, "lowest_empty_orbital": {"eV": 2.32, "percent_on_the_guest": 22}}}}}, "structure": {"host": {"relaxed_in": "r²SCAN+rVV10", "relaxed_by": "our DFT code", "cell": {"a": 5.886}, "sites": [["In", "4a", 0, 0, 0], ["P", "4c", 0.25, 0.25, 0.25]], "starting_structure": "a measured one from the Crystallography Open Database"}, "defect_in_r²SCAN+rVV10": {"supercell_vectors_Å": [[-8.829, 0.0, 8.829], [0.0, 8.829, 8.829], [-8.829, 8.829, 0.0]], "the_16_nearest_atoms_from_the_guest_by_charge_Å": {"+3": [["P", -1.43, 1.34, 1.47], ["P", 1.47, 1.34, -1.43], ["P", -1.38, -1.51, -1.38], ["P", 1.4, -1.49, 1.4], ["In", 0.01, 3.06, 0.01], ["In", -3.12, -0.06, 0.01], ["In", 0.01, -0.05, -3.12], ["In", 0.01, -0.06, 3.15], ["In", 3.15, -0.06, 0.01], ["In", 0.01, -3.21, 0.01], ["P", -1.49, 4.36, -1.49], ["P", 1.51, 4.36, 1.51], ["P", -4.43, 1.43, -1.49], ["P", -1.5, 1.43, -4.43], ["P", 4.45, 1.43, 1.52], ["P", 1.52, 1.43, 4.45]], "+2": [["P", -1.48, 1.34, 1.49], ["P", 1.49, 1.34, -1.48], ["P", -1.4, -1.59, -1.4], ["P", 1.41, -1.58, 1.41], ["In", 0.0, 2.99, 0.0], ["In", -3.07, -0.11, 0.02], ["In", 0.02, -0.1, -3.08], ["In", 3.08, -0.11, -0.01], ["In", -0.01, -0.11, 3.08], ["In", 0.01, -3.25, 0.0], ["P", -1.49, 4.31, -1.5], ["P", 1.5, 4.31, 1.51], ["P", -4.43, 1.35, -1.5], ["P", -1.49, 1.36, -4.43], ["P", 4.44, 1.35, 1.5], ["P", 1.5, 1.35, 4.44]], "+1": [["P", 1.49, 1.47, -1.49], ["P", -1.49, 1.47, 1.49], ["P", 1.47, -1.51, 1.48], ["P", -1.47, -1.51, -1.48], ["In", 0.0, 3.04, 0.0], ["In", -3.04, -0.03, 0.01], ["In", 3.04, -0.03, -0.01], ["In", -0.01, -0.03, 3.04], ["In", 0.01, -0.03, -3.04], ["In", 0.0, -3.07, 0.0], ["P", -1.49, 4.4, -1.49], ["P", 1.49, 4.4, 1.5], ["P", -4.43, 1.45, -1.49], ["P", 4.43, 1.45, 1.49], ["P", -1.48, 1.45, -4.43], ["P", 1.49, 1.45, 4.43]]}}}, "notes": {"on all the methods": ["Charges from +6 to −4 were calculated, in a supercell of 54 atoms whose images lie 12.5 Å apart. There, at one mean-value k-point, away from Γ, VASP relaxed 116 defect structures with PBEsol, and then, with r²SCAN+rVV10, the best at each charge that the defect held. A relaxation stops, often at its first step in the second functional, once it is predicted to gain under 4 meV more in the first or 8 meV in the second (16 after its first step), and that gain is counted. One that runs out of steps may have up to 50 meV left. The size correction (after Kumagai and Oba) uses a static permittivity of 12.5. Of the structures in PBEsol, 60 began from random places, at charges of +4, +3, +2, +1 and 0, and one of these came to no usable end. Where PBEsol left other forms near the best there, the lowest few were relaxed in r²SCAN+rVV10 too. Last, six in PBEsol began from the best structure of a nearby charge. That stage found no clearly lower state that is counted.", "Only its likeliest places and some random ones were calculated, so a lower one may have been missed.", "A guest that takes a host atom's site, and leaves that atom between the others, can count as this defect too, but the search often misses such forms. The values aren't compared with those of the two as separate defects, which may cost less.", "Only the nearest neighbours are listed, so longer bonds may be left out.", "Every value leaves out spin–orbit coupling, which in r²SCAN+rVV10 narrows the host's gap by 0.03 eV (3%).", "The host was relaxed with its symmetry kept. On a coarser k-mesh that both codes took, VASP's gap with the supercell's PAW files differs from our DFT code's in HSE06 by −0.004 eV (−0.2%), and in DD-RSH-CAM by −0.016 eV (−1.1%).", "DD-RSH-CAM's share of exact exchange comes from the electronic permittivity in r²SCAN, and wasn't made self-consistent. Fitted to the screening in the random-phase approximation on r²SCAN's bands, its inverse range is 1.20 Å⁻¹.", "The search can still miss a lower structure. In 91 settled defects of a random sample, twelve further random starting structures at each charge that they held lowered the least energy at some Fermi level by over 0.1 eV in 11, in r²SCAN's first supercell. The median of those falls was 0.4 eV (17% of the gap), and the largest 1.9 eV. Counting unstable charges too, 27 of 424 states fell by over 0.1 eV. This record's values include no such further random structures.", "To scale any error here, 0.1 eV is 7.1% of this crystal's gap in HSE06. The tests and other runs of ours that the methods' notes cite mostly used earlier builds of the programs."], "on r²SCAN+rVV10": ["Aligned by the mean electrostatic potential, HSE06's valence-band top lies 0.24 eV below r²SCAN+rVV10's, and its conduction-band bottom 0.12 eV above r²SCAN+rVV10's, whose gap is 1.06 eV with the supercell's settings. Unless it is said below, a deep level stays put while those edges move, so its depth changes by that edge's shift.", "With r²SCAN+rVV10, VASP also relaxed the states that are stable or nearly so in a larger supercell, of 128 atoms whose images lie 16.6 Å apart, and corrected them likewise. That changed their energies by +0.13 eV at +3, +0.15 eV at +2, −0.01 eV at +1 and +0.07 eV at 0. In that cell they and the perfect crystal were last relaxed with four k-points in place of one, which by itself changed their energies by up to 0.08 eV. But at 0 the run with four can't be used, as it didn't finish, moved the far atoms too or brought one of the defect's levels into a band. So the energy there is less sure, and takes that change from the nearest charge that has its own. The results include those changes, while the structures and the relaxation that follows a capture are the first cell's. Any other charge takes the change of the nearest one that was repeated. Counting from the valence-band top, the first cell alone gave (+3/+2) at 0.22 eV; (+2/+1) at 0.65 eV; (+1/0) not settled. A still larger cell might move (+2/+1) by up to as much again, either way.", "The level (+1/0) isn't given: a further electron may well be held like the one before it, but this method can't show how deeply. It isn't known whether the defect can turn negative.", "At a charge of +3, with three unpaired electrons and 86% of the atoms' spin on one Mo, it has 4 P at 2.45 to 2.48 Å. At a charge of +2, with four unpaired electrons and 84% of the atoms' spin on one Mo, it has 4 P at 2.49 to 2.55 Å and 1 In at 2.99 Å. At a charge of +1, with five unpaired electrons and 83% of the atoms' spin on one Mo, it has 4 P at 2.57 Å and 6 In at 3.04 to 3.07 Å.", "From its element at 0 K, whatever else that would form, it costs 0.74 eV less.", "At a charge of +2 the defect can capture an electron from the conduction-band bottom, which frees 0.93 eV. The atoms then move, by 2.4 amu^½ Å in mass-weighted distance, and give 0.22 eV to phonons, so the emission peaks at 0.71 eV. Of that relaxation, 0.03 eV is the correction for the cell's size, mostly for the ions' polarisation beyond it. The motion and its forces are only those within the cell. By the forces that set off that motion, the phonons' mean energy is 30 meV, and so the Huang–Rhys factor is 7.3. That makes the band 0.19 eV wide at half its height in the cold, and 0.26 eV at 300 K. The two states' parabolas cross 0.57 eV up, which is the classical barrier to capture without light. Any error in HSE06's gap passes into these energies. Stiff modes rule the phonons' mean energy, so the Huang–Rhys factor is a lower bound. This isn't the light of a transition within Mo's own d or f shells, which wasn't calculated. In our tests of an earlier version of this method in GaN, emission peaks were 0.15 to 0.9 eV too low, or 4 to 26% of its gap.", "At a charge of −4 at least one starting structure didn't settle, or moved atoms too far out for this cell, and is left out. Where Mo has a partly filled d or f shell, its levels are less sure, since r²SCAN misplaces such a shell. That near the valence-band top, and at so high a charge, (+3/+2) may not lie in the gap at all, given the error of the correction for the cell's size.", "These further numbers aren't settled. By r²SCAN+rVV10's own states, at +6, +5, +4, +3, +2, +1, 0, −1, −2, −3 and −4, (+1/0) lies 0.26 eV inside the conduction band.", "These numbers aren't settled, and are only for information. With the Fermi level at the valence-band top, the formation energy came out at 4.74 eV or less at a charge of 0. A bound isn't a run's energy, but that of the next charge with a weakly bound carrier added.", "With the Fermi level at the valence-band top, the formation energy is 5.13 eV at a charge of +6, 3.95 eV at +5, 6.90 eV at −1, 9.05 eV at −2, 11.62 eV at −3 and 14.23 eV at −4. By these runs those charges are never stable, and in a larger cell the defect may not keep them.", "The size correction reaches 2.7 eV in the first supercell, so the energy at a charge of +4 and +3 is less sure. The charge +2 is stable by only 0.12 eV, which is within this method's error, so it may not be stable at all.", "The chemical potentials rest on energies at 0 K in r²SCAN+rVV10, by our DFT code, of the elements, the host and any competing phases, each relaxed within its symmetry and searched for lower magnetic states in small cells. Those phases were picked from lists of known and predicted crystals by earlier calculations and learned potentials' estimates, so one may have been missed. Unmeasured cells that seem to be only the host with a little of the guest weren't counted."], "on HSE06": ["Our DFT code then relaxed the perfect cell and 13 of the defect's structures in HSE06, on the same lattice but without dispersion forces. The perfect cell's atoms hardly moved. The valence-band top is the perfect cell's highest level, moved by HSE06's step from its k-point to the true top, and the gap of 1.4 eV is HSE06's by our DFT code.", "At each structure's end our DFT code searched for a lower electronic state, with the net spin free. The atoms were held in that search, so it can miss a state that is lower only once they have moved. For the states that count it found none more than 0.03 eV lower.", "With r²SCAN+rVV10, VASP also relaxed the states that are stable or nearly so in a larger supercell, of 128 atoms whose images lie 16.6 Å apart, and corrected them likewise. That changed their energies by +0.13 eV at +3, +0.15 eV at +2, −0.01 eV at +1 and +0.07 eV at 0. In that cell they and the perfect crystal were last relaxed with four k-points in place of one, which by itself changed their energies by up to 0.08 eV. But at 0 the run with four can't be used, as it didn't finish, moved the far atoms too or brought one of the defect's levels into a band. So the energy there is less sure, and takes that change from the nearest charge that has its own. HSE06 wasn't run in that cell, and its energies at those charges are given the same changes. A still larger cell might move a level by up to as much again, either way. Any other charge takes the change of the nearest one that was repeated.", "As the Fermi level rises through the gap, the defect's charge goes from +3 to +2, then +1, then 0. (+3/+2) lies 0.17 eV above the valence-band top and 1.24 eV below the conduction-band bottom. (+2/+1) lies 0.42 eV above the valence-band top and 0.99 eV below the conduction-band bottom. (+1/0) isn't settled: at a charge of 0, a further electron may well be held like the one before it, but this method can't show by how much. It isn't known whether the defect can turn negative.", "Counting from the valence-band top, the study from r²SCAN+rVV10's energies, in the same gap, has (+3/+2) at 0.25 eV; (+2/+1) at 0.49 eV; (+1/0) not settled.", "At a charge of +3, with three unpaired electrons and 68% of the atoms' spin on one Mo, it has 4 P at 2.45 to 2.48 Å. At a charge of +2, with four unpaired electrons and 64% of the atoms' spin on one Mo, it has 4 P at 2.49 to 2.55 Å and 1 In at 2.99 Å. At a charge of +1, with five unpaired electrons and 62% of the atoms' spin on one Mo, it has 4 P at 2.57 Å and 6 In at 3.04 to 3.07 Å.", "The defect's own relaxation in HSE06 gained 0.02 eV at +6, 0.04 eV at +5, 0.03 eV at +4, 0.00 eV at +3, 0.00 eV at +2, 0.00 eV at +1, 0.01 eV at 0, 0.02 eV at −1, 0.02 eV at −2, 0.05 eV at −3 and 0.02 eV at −4.", "At a charge of +2 the defect can capture an electron from the conduction-band bottom, which frees 0.99 eV. The atoms then move, by 2.4 amu^½ Å in mass-weighted distance, and give 0.24 eV to phonons, so the emission peaks at 0.75 eV. Of that relaxation, 0.03 eV is the correction for the cell's size, mostly for the ions' polarisation beyond it. The motion and its forces are only those within the cell. By the forces that set off that motion, the phonons' mean energy is 31 meV, and so the Huang–Rhys factor is 7.7. That makes the band 0.20 eV wide at half its height in the cold, and 0.28 eV at 300 K. The two states' parabolas cross 0.59 eV up, which is the classical barrier to capture without light. Any error in HSE06's gap passes into these energies. Stiff modes rule the phonons' mean energy, so the Huang–Rhys factor is a lower bound. This isn't the light of a transition within Mo's own d or f shells, which wasn't calculated. This hybrid's light, as it's calculated here, wasn't checked against measurement.", "At a charge of −4 at least one starting structure didn't settle, or moved atoms too far out for this cell, and is left out. Where Mo has a partly filled d or f shell, its levels are less sure, since its starting structures and spins come from semilocal functionals, and a hybrid too can misplace such a shell. That near the valence-band top, and at so high a charge, (+3/+2) may not lie in the gap at all, given the error of the correction for the cell's size.", "These further numbers aren't settled. By HSE06's own states, at +6, +5, +4, +3, +2, +1, 0, −1, −2, −3 and −4, (+1/0) lies 0.39 eV inside the conduction band."], "on DD-RSH-CAM": ["Our DFT code then relaxed the perfect cell and 13 of the defect's structures in DD-RSH-CAM, on the same lattice but without dispersion forces. The perfect cell's atoms hardly moved. The valence-band top is the perfect cell's highest level, moved by DD-RSH-CAM's step from its k-point to the true top, and the gap of 1.5 eV is DD-RSH-CAM's by our DFT code. DD-RSH-CAM's share of exact exchange falls from 100% at short range to 10% at long range, which is the inverse of the crystal's electronic permittivity, and is half way between at 0.4 Å.", "At each structure's end our DFT code searched for a lower electronic state, with the net spin free. The atoms were held in that search, so it can miss a state that is lower only once they have moved. For the states that count it found none more than 0.03 eV lower.", "With r²SCAN+rVV10, VASP also relaxed the states that are stable or nearly so in a larger supercell, of 128 atoms whose images lie 16.6 Å apart, and corrected them likewise. That changed their energies by +0.13 eV at +3, +0.15 eV at +2, −0.01 eV at +1 and +0.07 eV at 0. In that cell they and the perfect crystal were last relaxed with four k-points in place of one, which by itself changed their energies by up to 0.08 eV. But at 0 the run with four can't be used, as it didn't finish, moved the far atoms too or brought one of the defect's levels into a band. So the energy there is less sure, and takes that change from the nearest charge that has its own. DD-RSH-CAM wasn't run in that cell, and its energies at those charges are given the same changes. A still larger cell might move a level by up to as much again, either way. Any other charge takes the change of the nearest one that was repeated.", "As the Fermi level rises through the gap, the defect's charge goes from +3 to +2, then +1, then 0. (+3/+2) lies 0.17 eV above the valence-band top and 1.28 eV below the conduction-band bottom. (+2/+1) lies 0.43 eV above the valence-band top and 1.02 eV below the conduction-band bottom. (+1/0) isn't settled: at a charge of 0, a further electron may well be held like the one before it, but this method can't show by how much. It isn't known whether the defect can turn negative.", "Counting from the valence-band top, the study from r²SCAN+rVV10's energies, in HSE06's gap of 1.4 eV, has (+3/+2) at 0.25 eV; (+2/+1) at 0.49 eV; (+1/0) not settled. That puts (+3/+2) 1.17 eV and (+2/+1) 0.93 eV below HSE06's conduction-band bottom.", "At a charge of +3, with three unpaired electrons and 71% of the atoms' spin on one Mo, it has 4 P at 2.44 to 2.49 Å. At a charge of +2, with four unpaired electrons and 67% of the atoms' spin on one Mo, it has 4 P at 2.49 to 2.56 Å and 1 In at 3.01 Å. At a charge of +1, with five unpaired electrons and 63% of the atoms' spin on one Mo, it has 4 P at 2.57 Å and 6 In at 3.04 to 3.07 Å.", "The defect's own relaxation in DD-RSH-CAM gained 0.02 eV at +6, 0.04 eV at +5, 0.03 eV at +4, 0.00 eV at +3, 0.01 eV at +2, 0.00 eV at +1, 0.01 eV at 0, 0.01 eV at −1, 0.02 eV at −2, 0.03 eV at −3 and 0.02 eV at −4.", "At a charge of +2 the defect can capture an electron from the conduction-band bottom, which frees 1.02 eV. The atoms then move, by 2.1 amu^½ Å in mass-weighted distance, and give 0.22 eV to phonons, so the emission peaks at 0.80 eV. Of that relaxation, 0.03 eV is the correction for the cell's size, mostly for the ions' polarisation beyond it. The motion and its forces are only those within the cell. By the forces that set off that motion, the phonons' mean energy is 32 meV, and so the Huang–Rhys factor is 7.0. That makes the band 0.20 eV wide at half its height in the cold, and 0.27 eV at 300 K. The two states' parabolas cross 0.71 eV up, which is the classical barrier to capture without light. Any error in DD-RSH-CAM's gap passes into these energies. Stiff modes rule the phonons' mean energy, so the Huang–Rhys factor is a lower bound. This isn't the light of a transition within Mo's own d or f shells, which wasn't calculated. This hybrid's light, as it's calculated here, wasn't checked against measurement.", "At a charge of −4 at least one starting structure didn't settle, or moved atoms too far out for this cell, and is left out. Where Mo has a partly filled d or f shell, its levels are less sure, since its starting structures and spins come from semilocal functionals, and a hybrid too can misplace such a shell. That near the valence-band top, and at so high a charge, (+3/+2) may not lie in the gap at all, given the error of the correction for the cell's size.", "These further numbers aren't settled. By DD-RSH-CAM's own states, at +6, +5, +4, +3, +2, +1, 0, −1, −2, −3 and −4, (+1/0) lies 0.47 eV inside the conduction band."]}, "run_times": ["HSE06 single point, with a search for lower states, in our DFT code (54 atoms): 141 s on 8 vCPUs (AMD EPYC).", "HSE06 relaxation, with a search for lower states, in our DFT code (54 atoms): 51 s on 8 vCPUs (AMD EPYC).", "HSE06 band edges of the host in our DFT code (2 atoms): 5 s on 16 vCPUs (AMD EPYC).", "HSE06 relaxation, with a search for lower states, in our DFT code, 13 runs (55 atoms): 13 to 29 s each on one H200.", "DD-RSH-CAM single point, with a search for lower states, in our DFT code (54 atoms): 185 s on 8 vCPUs (AMD EPYC).", "DD-RSH-CAM relaxation, with a search for lower states, in our DFT code (54 atoms): 76 s on 8 vCPUs (AMD EPYC).", "DD-RSH-CAM band edges of the host in our DFT code (2 atoms): 6 s on 16 vCPUs (AMD EPYC).", "DD-RSH-CAM relaxation, with a search for lower states, in our DFT code, 13 runs (55 atoms): 20 to 62 s each on one H200.", "HSE06 single point, with a search for lower states, in our DFT code (55 atoms): 16 s on one H200.", "DD-RSH-CAM single point, with a search for lower states, in our DFT code (55 atoms): 18 s on one H200.", "HSE06 single point of a reference in our DFT code (1 atoms): 11 s on 8 vCPUs (AMD EPYC).", "r²SCAN+rVV10 single point, with a search for lower states, in our DFT code, 4 runs (54 to 55 atoms): 26 to 61 s each on 8 vCPUs (AMD EPYC).", "r²SCAN+rVV10 single point of a reference in our DFT code (1 atoms): 4 s on 8 vCPUs (AMD EPYC)."]}